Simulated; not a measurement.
{"formula": "CaCu6Sn6", "space_group": "Immm", "property": "relaxed structure and formation energy", "method": {"name": "r²SCAN", "program": "dft", "known_error": "On alloys and other crystals with few anions or none in our tests, it missed measured formation enthalpies by 0.05 eV per atom and volumes by 1.5% on average. Its competing phases and elements may have used any of our builds. Put on one zero, their energies agreed within 0.13 meV per atom in nine of ten, but about one magnetic run in fifty ended in another state."}, "notes": ["A learned potential took the relaxation's first steps, and DFT finished it. No distortion of lower symmetry was looked for, except any that an order of spins or orbitals brings, so the crystal may be unstable against one.", "The values with spin–orbit coupling rest on a further run, with no atom moved. All the others leave it out.", "The hull is built from a list of measured and predicted phases of these elements, in the same method. Most of those were relaxed by a learned potential and then loosely by DFT, which in a few left the potential's cell as it was.", "In our tests the cohesive energies of 22 transition metals missed by 0.4 eV per atom on average, and a compound carries its elements' errors in proportion.", "The states at the Fermi level are averaged over about 0.1 eV.", "A label such as Cu1 counts that element's sites, in the structure's order.", "The formation energy is relative to fcc Ca, fcc Cu and grey Sn.", "Our list of phases has no other structure of this formula, so none was compared.", "r²SCAN puts grey tin, the reference for Sn, about 0.1 eV per atom too far below white tin, the metal (against the real difference in Mehl et al., arXiv:2010.07168). So a metal's formation energy can be about 0.1 eV too high for each Sn atom, as our fit to measured intermetallics also finds, with a wide scatter. That changes its energy above the hull only where elemental Sn is a competing phase."], "values": {"formation_energy_eV_per_atom": -0.027, "energy_above_hull_meV_per_atom": 103, "cohesive_energy_eV_per_atom": 3.49, "band_gap_eV": 0.0, "states_at_fermi_level_per_eV_per_atom": 0.3, "unenhanced_sommerfeld_coefficient_mJ_per_K2_per_mol_of_atoms": 0.71, "density_g_per_cm3": 7.85, "volume_Å3_per_atom": 18.45, "magnetic_order": "none", "formation_energy_with_spin_orbit_eV_per_atom": -0.024, "band_gap_with_spin_orbit_eV": 0.0, "states_at_fermi_level_with_spin_orbit_per_eV_per_atom": 0.3, "dimensions_of_bonding": 3, "is_polar": false, "nearest_neighbours_Å": {"Cu–Sn": 2.74, "Ca–Sn": 3.04}, "neighbours": {"Ca": "8 Sn (2 at 3.04, 4 at 3.21 and 2 at 3.23 Å) and 12 Cu at 3.57 Å", "Cu1": "6 Sn (2 at 2.74, 2 at 2.76 and 2 at 2.89 Å) and 4 Cu at 2.78 Å", "Cu2": "6 Sn (4 at 2.76 and 2 at 2.89 Å), 4 Cu at 2.78 Å and 2 Ca at 3.57 Å", "Sn1": "6 Cu at 2.89 Å, 7 Sn (1 at 2.89, 4 at 3.51 and 2 at 3.52 Å) and 1 Ca at 3.04 Å", "Sn2": "6 Cu (2 at 2.74 and 4 at 2.76 Å), 7 Sn (1 at 3.18, 2 at 3.22 and 4 at 3.51 Å) and 1 Ca at 3.23 Å", "Sn3": "6 Cu at 2.76 Å, 2 Ca at 3.21 Å and 5 Sn (1 at 3.21, 2 at 3.22 and 2 at 3.52 Å)"}, "lowest_mixture_of_other_formulas": [{"formula": "CaCu2Sn2", "space_group": "C2/m", "share_of_atoms": 0.385, "formation_energy_eV_per_atom": -0.338, "structure_is_from": "the Materials Project"}, {"formula": "Cu", "share_of_atoms": 0.308}, {"formula": "Sn", "share_of_atoms": 0.308}], "energy_above_that_mixture_meV_per_atom": 103}, "structure": {"cell": {"a": 5.554, "b": 8.964, "c": 9.633}, "sites": [["Ca", "2a", 0, 0, 0], ["Cu", "4h", 0, 0.249, 0.5], ["Cu", "8k", 0.25, 0.25, 0.25], ["Sn", "4g", 0, 0.3387, 0], ["Sn", "4i", 0, 0, 0.3348], ["Sn", "4j", 0.5, 0, 0.1665]], "relaxed_in": "r²SCAN", "before_relaxation": {"source": "a calculated one from the Alexandria database", "space_group": "Immm", "cell": {"a": 5.588, "b": 9.123, "c": 9.722}, "sites": [["Ca", "2a", 0, 0, 0], ["Cu", "4h", 0, 0.2517, 0.5], ["Cu", "8k", 0.25, 0.25, 0.25], ["Sn", "4g", 0, 0.3383, 0], ["Sn", "4i", 0, 0, 0.3359], ["Sn", "4j", 0.5, 0, 0.1676]]}}, "notes_on_the_results": {"notes": ["No lower state came from starting with parallel spins."]}, "run_times": {"relaxation_and_ground_state": ["The learned potential PET-MAD, first guess at the structure, which DFT may not use (13 atoms): 10 s on 4 vCPUs (AMD EPYC).", "r²SCAN single point, 2 runs (13 atoms): 17 s (160 k-points, light settings) and 28 s (45 k-points, spin-polarised) on 4 vCPUs (Intel Xeon).", "r²SCAN single point, 3 runs (13 atoms): from 6 s (160 k-points, spin-polarised, light settings) to 8 s (360 k-points) on 16 vCPUs (AMD EPYC), summing to 21 s.", "r²SCAN relaxation, 2 runs (13 atoms): 11 s (160 k-points, 6 steps) and 11 s (360 k-points, 5 steps) on 16 vCPUs (AMD EPYC).", "r²SCAN single point with band energies (13 atoms, 180 k-points, bands at 182 k-points): 33 s on 16 vCPUs (Intel Xeon).", "r²SCAN single point with density of states (13 atoms, 108 k-points, 864-point k-mesh for the density of states): 19 s on 16 vCPUs (Intel Xeon).", "r²SCAN+SOC single point with density of states (13 atoms, 108 k-points, 864-point k-mesh for the density of states): 43 s on 16 vCPUs (AMD EPYC).", "Together these used 40 vCPU-minutes."]}}